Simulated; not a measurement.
{"series": "Exchange of hydroxide, oxide or water for C₂H₄O₃, to give M(IV) with 1 × glycolate, at a net charge of −2", "what_changes": "the element M", "about": "These values are gathered from the members' own records, and the series may have further members that aren't given here. A pair of members is compared in the methods that have both. The methods disagree on it if two put it in opposite orders, each by more than any stated margin, and it's otherwise too close to tell if one is within that margin. Signs are counted likewise. A percentage is null where the mean size is within the margin. Agreement between methods doesn't show that they're right.", "quantities": [{"quantity": "log₁₀ K of exchange, with 12 outer waters", "methods_and_checks": ["Single points in def2-TZVPD and SMD water, with any CCSD(T) in a local approximation (DLPNO) and near its basis limit, on B3LYP-D4's structures and vibrations of the lowest forms that a learned potential proposed, at 25 °C. Any CCSD(T) has ωB97M-V's outer waters. All methods share their arrangements, which scatter by about 6 kJ/mol a solute, so small differences between members may be chance. We found too few measured constants of this sort to check it. As a rough guide, this is the check of our binding constants. Against 553 binding constants that were measured, or follow from measured constants, ωB97M-V's values with 12 outer waters were 2.5 powers of ten off on average (50% of their mean size), with a mean error of +1.8.", {"for": ["Ti"], "about": "The local approximation can err more for a metal's oxo ions than for other species. On seven such reactions it was within 0.04 eV of canonical CCSD(T) for four, and off by 1.0, 2.2 and 2.3 powers of ten for the rest, the last being for HMnO₄'s pKa with no outer waters, which it puts at −2.0 against the canonical −4.3 (about 50% off)."}], "members": [{"member": "Si", "note": "[SiO₂(OH)₂]²⁻ + C₂H₄O₃ ⇌ [SiO(C₂H₂O₃)(OH)₂]²⁻ + H₂O.", "ωB97M-V": 7.2, "PBE0-D3(BJ)": 6.5, "r²SCAN-D4": 4.7, "CCSD(T)": 7.2}, {"member": "Ti", "note": "[TiO(OH)₄]²⁻ + C₂H₄O₃ ⇌ [TiO(C₂H₂O₃)(OH)₂]²⁻ + 2 H₂O.", "ωB97M-V": 11.7, "PBE0-D3(BJ)": 12.7, "r²SCAN-D4": 11.1, "CCSD(T)": 12.4}, {"member": "Ge", "note": "[Ge(OH)₆]²⁻ + C₂H₄O₃ ⇌ [Ge(C₂H₂O₃)(OH)₄]²⁻ + 2 H₂O.", "ωB97M-V": 11.8, "PBE0-D3(BJ)": 11.6, "r²SCAN-D4": 9.9, "CCSD(T)": 12.6}, {"member": "Hf", "note": "[Hf(OH)₆]²⁻ + C₂H₄O₃ ⇌ [Hf(C₂H₂O₃)(OH)₄]²⁻ + 2 H₂O. Its record lists a doubt.", "ωB97M-V": 11.1, "PBE0-D3(BJ)": 11.6, "r²SCAN-D4": 10.3, "CCSD(T)": 11.6}], "agreement": {"margin": 0.5, "all methods": {"on_each_member's_sign": {"agree": 4, "disagree": 0}, "on_each_pair's_order": {"agree": 4, "disagree": 0, "too_close_to_tell": 2}}, "PBE0-D3(BJ) against ωB97M-V": {"on_each_member's_sign": {"agree": 4, "disagree": 0}, "on_each_pair's_order": {"agree": 4, "disagree": 0, "too_close_to_tell": 2}, "mean_difference": 0.15, "mean_absolute_difference_as_percent_of_the_mean_size": 5.7, "mean_absolute_difference_in_changes_between_members_as_percent_of_their_mean_size": 40.3}, "r²SCAN-D4 against ωB97M-V": {"on_each_member's_sign": {"agree": 4, "disagree": 0}, "on_each_pair's_order": {"agree": 4, "disagree": 0, "too_close_to_tell": 2}, "mean_difference": -1.45, "mean_absolute_difference_as_percent_of_the_mean_size": 13.9, "mean_absolute_difference_in_changes_between_members_as_percent_of_their_mean_size": 47.2}, "CCSD(T) against ωB97M-V": {"on_each_member's_sign": {"agree": 4, "disagree": 0}, "on_each_pair's_order": {"agree": 5, "disagree": 0, "too_close_to_tell": 1}, "mean_difference": 0.5, "mean_absolute_difference_as_percent_of_the_mean_size": 4.8, "mean_absolute_difference_in_changes_between_members_as_percent_of_their_mean_size": 18.1}}}, {"quantity": "log₁₀ K of exchange, with no outer waters", "methods_and_checks": ["Single points in def2-TZVPD and SMD water, with any CCSD(T) in a local approximation (DLPNO) and near its basis limit, on B3LYP-D4's structures and vibrations of the lowest forms that a learned potential proposed, at 25 °C. Each species' form was chosen by ωB97M-V, allowing for outer waters, and so needn't be its lowest without them, or in another method. We found too few measured constants of this sort to check it. As a rough guide, this is the check of our binding constants. Against 553 binding constants that were measured, or follow from measured constants, ωB97M-V's values with no outer waters were 9.3 powers of ten off on average (185% of their mean size), with a mean error of +9.3.", {"for": ["Ti"], "about": "The local approximation can err more for a metal's oxo ions than for other species. On seven such reactions it was within 0.04 eV of canonical CCSD(T) for four, and off by 1.0, 2.2 and 2.3 powers of ten for the rest, the last being for HMnO₄'s pKa with no outer waters, which it puts at −2.0 against the canonical −4.3 (about 50% off)."}], "members": [{"member": "Si", "note": "[SiO₂(OH)₂]²⁻ + C₂H₄O₃ ⇌ [SiO(C₂H₂O₃)(OH)₂]²⁻ + H₂O.", "ωB97M-V": 15.1, "PBE0-D3(BJ)": 15.6, "r²SCAN-D4": 15.7, "LC-ωPBE-D3(BJ)": 15.4, "CCSD(T)": 15.1}, {"member": "Ti", "note": "[TiO(OH)₄]²⁻ + C₂H₄O₃ ⇌ [TiO(C₂H₂O₃)(OH)₂]²⁻ + 2 H₂O.", "ωB97M-V": 15.6, "PBE0-D3(BJ)": 16.4, "r²SCAN-D4": 16.0, "LC-ωPBE-D3(BJ)": 16.6, "CCSD(T)": 16.3}, {"member": "Ge", "note": "[Ge(OH)₆]²⁻ + C₂H₄O₃ ⇌ [Ge(C₂H₂O₃)(OH)₄]²⁻ + 2 H₂O.", "ωB97M-V": 15.6, "PBE0-D3(BJ)": 15.8, "r²SCAN-D4": 15.2, "LC-ωPBE-D3(BJ)": 16.3, "CCSD(T)": 16.3}, {"member": "Hf", "note": "[Hf(OH)₆]²⁻ + C₂H₄O₃ ⇌ [Hf(C₂H₂O₃)(OH)₄]²⁻ + 2 H₂O. Its record lists a doubt.", "ωB97M-V": 14.4, "PBE0-D3(BJ)": 15.1, "r²SCAN-D4": 14.7, "LC-ωPBE-D3(BJ)": 15.0, "CCSD(T)": 14.9}], "agreement": {"margin": 0.5, "all methods": {"on_each_member's_sign": {"agree": 4, "disagree": 0}, "on_each_pair's_order": {"agree": 1, "disagree": 0, "too_close_to_tell": 5}}, "PBE0-D3(BJ) against ωB97M-V": {"on_each_member's_sign": {"agree": 4, "disagree": 0}, "on_each_pair's_order": {"agree": 2, "disagree": 0, "too_close_to_tell": 4}, "mean_difference": 0.55, "mean_absolute_difference_as_percent_of_the_mean_size": 3.6, "mean_absolute_difference_in_changes_between_members_as_percent_of_their_mean_size": 48.8}, "r²SCAN-D4 against ωB97M-V": {"on_each_member's_sign": {"agree": 4, "disagree": 0}, "on_each_pair's_order": {"agree": 2, "disagree": 0, "too_close_to_tell": 4}, "mean_difference": 0.225, "mean_absolute_difference_as_percent_of_the_mean_size": 2.8, "mean_absolute_difference_in_changes_between_members_as_percent_of_their_mean_size": 75.6}, "LC-ωPBE-D3(BJ) against ωB97M-V": {"on_each_member's_sign": {"agree": 4, "disagree": 0}, "on_each_pair's_order": {"agree": 2, "disagree": 0, "too_close_to_tell": 4}, "mean_difference": 0.65, "mean_absolute_difference_as_percent_of_the_mean_size": 4.3, "mean_absolute_difference_in_changes_between_members_as_percent_of_their_mean_size": 53.7}, "CCSD(T) against ωB97M-V": {"on_each_member's_sign": {"agree": 4, "disagree": 0}, "on_each_pair's_order": {"agree": 2, "disagree": 0, "too_close_to_tell": 4}, "mean_difference": 0.475, "mean_absolute_difference_as_percent_of_the_mean_size": 3.1, "mean_absolute_difference_in_changes_between_members_as_percent_of_their_mean_size": 56.1}}}, {"quantity": "the product's shortest bond from the centre to that ligand, in Å", "methods_and_checks": ["B3LYP-D4 in C-PCM water, with no outer waters. Each species' form was chosen by ωB97M-V, allowing for outer waters, and so needn't be its lowest without them, or in another method."], "members": [{"member": "Si", "note": "In [SiO(C₂H₂O₃)(OH)₂]²⁻.", "B3LYP-D4": 1.681}, {"member": "Ti", "note": "In [TiO(C₂H₂O₃)(OH)₂]²⁻.", "B3LYP-D4": 1.953}, {"member": "Ge", "note": "In [Ge(C₂H₂O₃)(OH)₄]²⁻.", "B3LYP-D4": 1.91}, {"member": "Hf", "note": "In [Hf(C₂H₂O₃)(OH)₄]²⁻.", "B3LYP-D4": 2.085}]}]}